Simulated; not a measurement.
{"formula": "KEuP4O12", "space_group": "P2_1", "property": "magnetic ordering temperature, exchange couplings and magnons", "method": {"name": "r²SCAN+U (U = 5.4 eV on Eu) linear response, with a classical Monte Carlo", "program": "The DFT code and UppASD 6.0.2", "known_error": "Our tests had too few crystals with such spins to give its error."}, "notes": ["These values belong to the calculated collinear order, which may well not be the real one, and another order would have others.", "The spins are turned slightly, with all the electrons free to relax, and the energy is mapped on E = −Σ J e·e over pairs of unit vectors, so a positive J favours parallel spins.", "The response is on a k-mesh of 48 points, with 372 empty bands and a smearing of 0.05 eV.", "The Curie–Weiss temperature is much rougher than an ordering temperature, and can have the wrong sign where couplings compete.", "With the same couplings, quantum spins S would have mean-field and Curie–Weiss temperatures (S + 1)/S times as large as these classical ones.", "The model leaves out the spins' dipolar energy, which matters where they order at a few kelvin.", "With a U the couplings and magnons may still be too strong. Classical spins order too low, which can hide that in the temperature.", "The remaining notes are on the crystal's structure and ground state.", "r²SCAN puts Eu's filled 4f levels too high, which narrows the gap of a compound of divalent Eu or closes it, and its volume can be 5% too small. It also binds trivalent Eu too weakly, by about 0.6 eV for each Eu atom beyond its usual error, in our test against measurement.", "Beside the open 4f shell of trivalent Ce, Eu or Yb, the gap in r²SCAN usually opens at the 4f levels, and was 4 to 8 times too narrow in our tests on five oxides.", "r²SCAN can choose the wrong magnetic order, or give one to a crystal that really has none."], "caution": "Some of these results are doubtful; see the notes after them.", "structure": {"cell": {"a": 7.264, "b": 8.415, "c": 7.948, "beta": 91.8}, "sites": [["K", "2a", 0.231, 0.0087, 0.2799], ["Eu", "2a", 0.2645, 0.6928, 0.7556], ["P", "2a", 0.0646, 0.0701, 0.9031], ["P", "2a", 0.1185, 0.441, 0.3988], ["P", "2a", 0.3999, 0.2737, 0.8991], ["P", "2a", 0.5003, 0.0437, 0.6202], ["O", "2a", 0.0313, 0.2867, 0.3525], ["O", "2a", 0.0401, 0.5787, 0.2768], ["O", "2a", 0.0699, 0.6, 0.9626], ["O", "2a", 0.1104, 0.4985, 0.5753], ["O", "2a", 0.1821, 0.9268, 0.9274], ["O", "2a", 0.1876, 0.226, 0.8813], ["O", "2a", 0.3312, 0.9433, 0.613], ["O", "2a", 0.3275, 0.4302, 0.3441], ["O", "2a", 0.4168, 0.434, 0.8232], ["O", "2a", 0.4678, 0.2453, 0.0755], ["O", "2a", 0.468, 0.6457, 0.5297], ["O", "2a", 0.491, 0.6479, 0.2127]], "relaxed_in": "r²SCAN", "starting_structure": "a calculated one from the Materials Project"}, "values": {"curie_temperature_K": null}, "ground_state": {"method": "r²SCAN", "program": "dft", "energy_above_hull_meV_per_atom": 0, "magnetic_order": "ferromagnetic", "kind_of_order_is_decided_in_this_method": false}, "notes_on_the_results": {"notes": ["None of the figures below is given as a value, since its Eu has the moment of the trivalent ion, whose real orbital moment cancels its spin, so that the real crystal may lack the model's spins on Eu.", "In this calculation it is an insulator. Its spins are Eu 6.00 μB, with what they induce around them.", "The chief couplings in meV, each with the first atom's number of such neighbours: Eu–Eu 0.00 (2 at 6.61 Å), −0.02 (2 at 6.84 Å).", "All of one atom's couplings add up to: Eu −0.01 meV. The model fades them out between 7 and 14 Å, and each sum is of the faded ones, though the chief couplings are given whole. Couplings that aren't listed change these sums markedly.", "Cooled in UppASD, the model ends in another collinear order, 0.04 meV per spin below this order. In that state the Eu–Eu pairs at 6.84 Å that are parallel in this order have a mean cosine of −1.00, and the Eu–Eu pairs at 6.96 Å that are parallel in this order have a mean cosine of −1.00.", "In a classical Monte Carlo (UppASD) the cooled state orders at 0.12 K, against 0.21 K in mean field. That state isn't the collinear order that was calculated. Couplings from small turns may not hold so far from the calculated order, so they suggest only that turning some spins would lower it. The Curie–Weiss temperature is −0.06 K for these classical spins.", "In our tests this response put near neighbours' couplings up to about 4 meV too far in favour of the order that it started from. With couplings as weak as these, that can decide whether the order is stable, and raise its temperature and its magnons' energies and speeds.", "The remaining notes are on the crystal's structure and ground state.", "Its Eu has a moment of about 6 μB, which marks it as trivalent, or nearly so. The real trivalent ion has no moment in its ground state, since its orbital moment, which is left out here, cancels its spin. r²SCAN also puts its one empty majority-spin 4f level at or just above the Fermi level, which closes any real gap or makes it far too narrow.", "The magnetic order is undecided, since the lowest states are too close to rank with confidence."]}, "run_times": {"this_property": ["r²SCAN+U single point (36 atoms, 36 k-points, spin-polarised, light settings): 23 s on 16 vCPUs (AMD EPYC).", "r²SCAN+U single point with exchange couplings (36 atoms, 48 k-points, spin-polarised): 8.6 min on 32 vCPUs (AMD EPYC).", "UppASD, classical Heisenberg Monte Carlo temperature scan with the model's ground state (2 spins and 58 couplings per cell, supercells of some thousands of spins): 29 s on 16 vCPUs (AMD EPYC).", "Together these used 4.8 vCPU-hours."]}}